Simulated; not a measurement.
{"formula": "Bi2S6O21", "space_group": "P-1", "property": "point defect", "of": {"defect": "Ni on Bi's site", "site": ["Bi", "2i", 0.0821, 0.0927, 0.2639]}, "method": {"name": "r²SCAN supercell at one k-point, searched from several starting structures in PBEsol, corrected for its size, and set against HSE06's band edges", "program": "VASP 6.6.1, with our DFT code for the band edges and the permittivity, and pydefect 0.10.1 for the correction", "known_error": "Twenty-nine levels of Ti to Cu, nearly all in tetrahedral semiconductors, were 0.2 eV from measured ones on average, but both in gaps of over 3.5 eV were 0.8 too high; formation energies were 0.5 eV off for Schottky and Frenkel pairs, nearly all in halides, and a like calculation of neutral oxygen vacancies was 0.8 eV off."}, "notes": ["The band edges are HSE06's, by our DFT code, 6.0 eV apart. Aligned by the mean electrostatic potential, HSE06's valence-band top lies 0.78 eV below r²SCAN's, and its conduction-band bottom 0.32 eV above r²SCAN's, whose gap is 4.86 eV with the supercell's settings. These values leave out spin–orbit coupling, which narrows the ground state's gap by 1.14 eV. Unless it is said below, a deep level stays put while those edges move, so its depth changes by that edge's shift.", "Only the nearest neighbours are listed, so longer bonds may be left out. An element's sites are numbered in the order in which the structure lists them.", "The remaining notes are on the crystal's structure and ground state.", "With spin–orbit coupling a gap in r²SCAN is usually too narrow, so it needn't be nearer the real one than the gap without."], "caution": "Some of these results are doubtful; see the notes after them.", "values": {"stable_charges": null, "transition_levels": null, "formation_energy_with_fermi_level_at_valence_band_top_eV": null, "formation_energy_with_fermi_level_in_mid_gap_eV": null}, "structure": {"cell": {"a": 6.623, "b": 10.239, "c": 11.66, "alpha": 90.78, "beta": 96.42, "gamma": 94.46}, "sites": [["Bi", "2i", 0.0821, 0.0927, 0.2639], ["Bi", "2i", 0.3326, 0.4138, 0.7196], ["S", "2i", 0.0812, 0.8112, 0.4512], ["S", "2i", 0.1413, 0.445, 0.2375], ["S", "2i", 0.172, 0.1672, 0.9297], ["S", "2i", 0.2023, 0.6686, 0.9063], ["S", "2i", 0.4268, 0.0694, 0.7733], ["S", "2i", 0.4586, 0.7022, 0.5398], ["O", "2i", 0.0028, 0.9106, 0.1304], ["O", "2i", 0.0054, 0.5087, 0.6904], ["O", "2i", 0.0236, 0.422, 0.1108], ["O", "2i", 0.0314, 0.8035, 0.569], ["O", "2i", 0.0747, 0.2476, 0.6344], ["O", "2i", 0.16, 0.9409, 0.42], ["O", "2i", 0.1761, 0.7761, 0.8259], ["O", "2i", 0.1834, 0.1666, 0.0529], ["O", "2i", 0.206, 0.2969, 0.8826], ["O", "2i", 0.2148, 0.3203, 0.2734], ["O", "2i", 0.2256, 0.703, 0.0254], ["O", "2i", 0.2433, 0.0081, 0.707], ["O", "2i", 0.2609, 0.7162, 0.442], ["O", "2i", 0.306, 0.5423, 0.2217], ["O", "2i", 0.3455, 0.5789, 0.8708], ["O", "2i", 0.3702, 0.0881, 0.9049], ["O", "2i", 0.3736, 0.6258, 0.6294], ["O", "2i", 0.4087, 0.0141, 0.2096], ["O", "2i", 0.4178, 0.3733, 0.5282], ["O", "2i", 0.4577, 0.1683, 0.426], ["O", "2i", 0.4846, 0.1992, 0.7338]], "relaxed_in": "r²SCAN", "starting_structure": "a calculated one from the Materials Project"}, "ground_state": {"method": "r²SCAN", "program": "our DFT code", "energy_above_hull_meV_per_atom": 0, "magnetic_order": "none"}, "notes_on_the_results": {"notes": ["Charges from +1 to −3 were calculated, in a supercell of 116 atoms whose images lie 11.8 Å apart. There, at one mean-value k-point, away from Γ, VASP relaxed 183 defect structures with PBEsol, and then, with r²SCAN, the best at each charge that the defect held. A relaxation stops, often at its first step in the second functional, once it is predicted to gain under 4 meV more in the first or 8 meV in the second, and that gain is counted. One that runs out of steps may have up to 50 meV left. The size correction (after Kumagai and Oba) uses a static permittivity of 9.9 to 17.2 by axis. Each of two sites of Bi had its own search through the charges. The numbers here are for the site Bi1, on which the defect costs least in PBEsol at a charge of −1.", "The defect's levels aren't settled, since at a charge of −2 and −3 a run didn't finish or didn't settle.", "The study goes on without counting those runs of the defect, so none of the numbers below is settled. That leaves no calculated state at a charge of −2 and −3, though one there may be stable. It may lie far lower, so any formation energy below may be far too high, and any charge beyond those that were calculated is a guess. As the Fermi level rises through the gap, the defect's charge goes from +1 to 0, then −1. (+1/0) lies 0.31 eV above the valence-band top and 5.64 eV below the conduction-band bottom. (0/−1) lies 1.15 eV above the valence-band top and 4.81 eV below the conduction-band bottom.", "At a charge of −1, with two unpaired electrons and 90% of the atoms' spin on one Ni, it has 5 O at 1.98 to 2.08 Å, where Bi had 8 O at 2.38 to 2.72 Å (of which 3 O are now 2.76 to 3.49 Å away), and lies 0.9 Å off the site. At a charge of 0, with three unpaired electrons and 65% of the atoms' spin on one Ni, it has 5 O at 1.96 to 2.04 Å, where Bi had 8 O at 2.38 to 2.72 Å (of which 3 O are now 2.68 to 3.50 Å away), and lies 0.9 Å off the site. At a charge of +1, it has 6 O at 1.86 to 1.99 Å, where Bi had 8 O at 2.38 to 2.72 Å (of which 2 O are now 3.53 to 3.67 Å away), and lies 1.1 Å off the site, and 4 O atoms have moved 0.9 to 1.1 Å off their sites.", "Formation energy, not settled: 0.81 eV with the Fermi level in mid-gap (2.34 eV at the valence-band top and −2.16 eV at the conduction-band bottom), under the conditions of growth that favour the defect most, with chemical potentials, counted from the elements at 0 K, of −3.34 eV for Ni and −4.67 eV for Bi, in equilibrium with O₂ gas at 1000 K and 1 bar, solid SO₃ from the Materials Project and solid NiS₂O₇ from our own calculations. Where the energy is below zero, the defect would form until it had moved the Fermi level.", "At a charge of 0 the defect can capture an electron from the conduction-band bottom, which frees 4.81 eV. Its luminescence isn't settled, since its levels aren't, so these numbers are only for information. The atoms then move, by 2.8 amu^½ Å in mass-weighted distance, and give 0.69 eV to phonons, so the emission peaks at 4.12 eV. Of that relaxation, 0.40 eV is the correction for the cell's size, mostly for the ions' polarisation beyond it. The motion and its forces are only those within the cell. By the forces that set off that motion, the phonons' mean energy is 86 meV, and so the Huang–Rhys factor is 8.0. That makes the band 0.57 eV wide at half its height in the cold, and 0.59 eV at 300 K. The two states' parabolas cross 6.2 eV up, which is the classical barrier to capture without light. Any error in HSE06's gap passes into these energies.", "At a charge of +1, −1, −2 and −3 at least one starting structure didn't settle, or rearranged the whole cell, and is left out. Where Ni has a partly filled d or f shell, its levels are less sure, since r²SCAN misplaces such a shell. The spin isn't settled, since with two unpaired electrons the charge of +1 lies only about 0.01 eV higher than with none; and with one unpaired electron the charge of 0 lies only about 0.11 eV higher than with three. (+1/0) lies inside r²SCAN's own valence band, and is in the gap only if it really stays put while that edge moves to HSE06's.", "The levels on the other site are only for information, and are from r²SCAN's energies, counted from HSE06's valence-band top. On Bi2 it costs 0.06 eV more in mid-gap, and has (+2/0) at 0.92 eV; (0/−1) at 1.14 eV; (−1/−2) at 5.24 eV, though that isn't settled. On Bi2 the levels aren't settled, since at a charge of +1, −2 and −3 a run didn't finish or didn't settle. So a lower state on another site may have been missed.", "The remaining notes are on the crystal's structure and ground state.", "The ground state's band edges weren't searched for again with spin–orbit coupling, so its gap with that may be too wide.", "Without spin–orbit coupling, a wide gap in r²SCAN of an oxide of Bi is typically within about 10% of the measured edge of absorption."]}, "run_times": {"this_property": ["Our DFT code, r²SCAN single point, 2 runs (58 atoms): 15 s (16 k-points) and 37 s (60 k-points) on 16 vCPUs (AMD EPYC).", "Our DFT code, HSE06 single point with band energies (58 atoms, 8 k-points, bands at 4 k-points): 5.1 min on 32 vCPUs (AMD EPYC).", "Our DFT code, r²SCAN single point with band energies (58 atoms, 30 k-points, bands at 4 k-points): 27 s on 16 vCPUs (AMD EPYC).", "Our DFT code, r²SCAN DFPT Γ-point phonons, permittivity and Born charges with their ground state (58 atoms, 16 k-points, further k-points of its own for the field's response): 5.3 min on 16 vCPUs (AMD EPYC).", "pydefect, finite-size charge corrections, 110 runs: 2 to 5 s each on 4 vCPUs, summing to 5.1 min.", "Its runs, timed or not, include those on the perfect crystal, and any on an element, but not those behind its hull of competing phases."]}}